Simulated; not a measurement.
{"formula": "Sr3WN4", "space_group": "Pmn2_1", "property": "Seebeck coefficient against doping and temperature", "of": {"carriers": "electrons"}, "method": {"name": "Boltzmann equation at a constant relaxation time, on r²SCAN's bands with spin–orbit coupling", "program": "The DFT code and BoltzTraP2 26.3.1", "known_error": "In our only tests with gaps over 1 eV in r²SCAN, on three oxides and TiCoSb, whose gaps reach 2.2 eV, it fell short of all 14 measured coefficients, typically by a third."}, "notes": ["BoltzTraP2 interpolated the bands from 99 k-points that symmetry leaves distinct, and misses further points near the edges by about 1 meV.", "Each mass is that of one parabolic band with as many electrons and the same conductivity or Seebeck coefficient.", "The values without an axis are for grains of all orientations side by side.", "While one sign of carrier conducts, the coefficient depends on how the relaxation time changes with energy, and not on its length. The second set of values has scattering in proportion to the density of states, which in doped crystals missed measurements by more, nearly always falling short, and sometimes had the wrong sign.", "The highest power factor is sought among the dopings of 10¹⁷ to 10²¹ per cm³ that give the coefficient the carriers' own sign, and leave the Fermi level within 0.5 eV of the gap.", "Doping only moves the Fermi level in the static crystal's bands, which is crude at 10²¹ per cm³. Phonon drag and polarons are left out, and whether the crystal can be so doped or so heated isn't calculated.", "The remaining notes are on the crystal's structure and ground state.", "The gap in r²SCAN is typically 20 to 30% too narrow, by our tests."], "caution": "The crystal's structure or ground state is in some doubt; see the notes after the results.", "structure": {"cell": {"a": 7.922, "b": 6.885, "c": 5.69}, "sites": [["Sr", "2a", 0, 0.1437, 0], ["Sr", "4b", 0.2433, 0.3255, 0.4989], ["W", "2a", 0, 0.821, 0.4662], ["N", "2a", 0, 0.0878, 0.5459], ["N", "2a", 0, 0.8161, 0.142], ["N", "4b", 0.2023, 0.692, 0.5525]], "relaxed_in": "r²SCAN", "starting_structure": "a calculated one from the Open Quantum Materials Database"}, "values": {"net_doping_per_cm3": [1e+18, 1e+19, 1e+20, 1e+21], "seebeck_coefficient_microvolt_per_K": {"300 K": [-522, -325, -140, -30], "600 K": [-604, -406, -213, -70], "900 K": [-658, -461, -266, -108]}, "seebeck_coefficient_with_scattering_by_density_of_states_microvolt_per_K": {"300 K": [-485, -288, -109, 15], "600 K": [-558, -360, -167, 0], "900 K": [-600, -402, -206, -28]}, "seebeck_coefficient_by_axis_microvolt_per_K": {"a": {"300 K": [-518, -321, -136, -33], "600 K": [-599, -401, -209, -64], "900 K": [-651, -453, -259, -95]}, "b": {"300 K": [-546, -348, -157, -12], "600 K": [-616, -418, -221, -54], "900 K": [-659, -461, -264, -94]}, "c": {"300 K": [-517, -320, -137, -36], "600 K": [-602, -405, -213, -80], "900 K": [-663, -465, -272, -121]}}, "conductivity_over_relaxation_time_1e18_per_ohm_m_s": {"300 K": [0.026, 0.26, 2.6, 19], "600 K": [0.024, 0.24, 2.4, 17], "900 K": [0.021, 0.21, 2.1, 15]}, "conductivity_over_relaxation_time_by_axis_1e18_per_ohm_m_s": {"a": {"300 K": [0.026, 0.26, 2.5, 18], "600 K": [0.024, 0.24, 2.3, 16], "900 K": [0.02, 0.2, 1.9, 14]}, "b": {"300 K": [0.013, 0.13, 1.4, 11], "600 K": [0.014, 0.14, 1.4, 10], "900 K": [0.013, 0.13, 1.2, 8.9]}, "c": {"300 K": [0.038, 0.38, 3.7, 27], "600 K": [0.035, 0.35, 3.4, 25], "900 K": [0.031, 0.31, 3.0, 23]}}, "fermi_level_above_the_conduction_band_bottom_eV": {"300 K": [-0.1, -0.03, 0.05, 0.26], "600 K": [-0.24, -0.12, 0.01, 0.24], "900 K": [-0.42, -0.24, -0.05, 0.21]}, "conductivity_mass_in_electron_masses": {"300 K": [1.1, 1.1, 1.1, 1.5], "600 K": [1.2, 1.2, 1.2, 1.6], "900 K": [1.3, 1.3, 1.4, 1.8]}, "seebeck_mass_in_electron_masses": {"300 K": [1.3, 1.2, 1.2, 1.0], "600 K": [1.2, 1.2, 1.2, 1.2], "900 K": [1.2, 1.2, 1.2, 1.3]}, "highest_power_factor_over_relaxation_time_1e10_W_per_m_K2_s": {"300 K": 5.1, "600 K": 12, "900 K": 19}, "doping_at_that_power_factor_per_cm3": {"300 K": 1e+20, "600 K": 2e+20, "900 K": 4e+20}, "seebeck_coefficient_at_that_power_factor_microvolt_per_K": {"300 K": -143, "600 K": -155, "900 K": -154}, "gap_of_these_bands_eV": 2.47}, "ground_state": {"method": "r²SCAN", "program": "dft", "energy_above_hull_meV_per_atom": 49, "magnetic_order": "none"}, "notes_on_the_results": {"notes": ["The bands have a gap of 2.47 eV, against a gap of 2.47 eV without spin–orbit coupling.", "Within 0.3 eV of their bottom, the conduction bands have minima at Γ (one valley).", "The remaining notes are on the crystal's structure and ground state.", "The crystal lies 49 meV per atom above another structure of this formula, one built by analogy with a form of Sr₃MoN₄, in space group C2/c."]}, "run_times": {"this_property": ["r²SCAN+SOC single point with band energies, 3 runs (16 atoms, 36 k-points): from 29 s (bands at 30 k-points) to 51 s (bands at 80 k-points) on 16 vCPUs (AMD EPYC), summing to 1.8 min.", "BoltzTraP2, band interpolation and Boltzmann transport (16 atoms, 28 bands, 99 irreducible k-points): 7 s on 4 vCPUs (AMD EPYC).", "BoltzTraP2, band interpolation and search for valleys (16 atoms, 28 bands, 99 irreducible k-points): 3 s on 4 vCPUs (AMD EPYC).", "Together these used 30 vCPU-minutes."]}}